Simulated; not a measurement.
{"formula": "Ni2Ga", "space_group": "P-3m1", "property": "orbital make-up of the electronic states", "method": {"name": "r²SCAN, with Löwdin's projections of the states", "program": "our DFT code", "known_error": "In our tests on 61 crystals, our DFT code and VASP agreed within 0.05 eV on a centre and 1 point on a share nine times in ten, but another choice of orbitals often changes a share by 10 to 60% of itself, and typically moves a centre by 0.1 eV, or by 0.3 for an early metal's d and 0.7 for a metal's p."}, "notes": ["Our DFT code projects the states on free atoms' orbitals, made orthogonal by Löwdin's method, and our own script averages over energy, so counts and shares are approximate.", "A shell's centre is the mean energy of the middle 80% of its filled states, over all its element's atoms, and its marks are the means around their 10% and 90% points. Its count includes its share of the bonds, so a formally empty shell has one too.", "Energies are from the Fermi level, and states are counted down to −12 eV, or −17 for Ga 4s and Ga 4p. A shell may have gaps between its marks, so its centre is a mean and needn't be a level. Weight in a distant band can pull a mark far out, and the centre too.", "Densities of states are of both spins, and are converged to about 5%, except beside narrow peaks and in dips. Those at the Fermi level are averaged over about 0.1 eV, so beside a steep edge they take in its tail.", "The rest of the states lies in shells that aren't named, such as most elements' outer s, or in no orbital, as between the atoms. Most metals' empty p shells aren't projected on, so their neighbours' counts and shares take in part of that weight."], "structure": {"cell": {"a": 3.989, "c": 4.953}, "sites": [["Ni", "1a", 0, 0, 0], ["Ni", "1b", 0, 0, 0.5], ["Ni", "2d", "1/3", "2/3", 0.1992], ["Ga", "2d", "1/3", "2/3", 0.7048]], "relaxed_in": "r²SCAN", "starting_structure": "a calculated one from the Alexandria database"}, "values": {"filled_shells": {"Ni 3d": {"electrons_per_atom": 8.9, "centre_eV": -1.88, "lower_mark_eV": -3.6, "upper_mark_eV": -0.6}, "Ga 4s": {"electrons_per_atom": 1.2, "centre_eV": -7.57, "lower_mark_eV": -10.1, "upper_mark_eV": -3.7}, "Ga 4p": {"electrons_per_atom": 2.5, "centre_eV": -4.25, "lower_mark_eV": -8.1, "upper_mark_eV": -1.7}}, "states_at_the_fermi_level_per_eV_per_atom": 0.46, "mean_states_per_eV_per_atom_in_ranges_from_the_fermi_level": {"−1.5 to 0 eV": 1.65, "−0.3 to 0 eV": 0.84, "0 to 0.3 eV": 0.43, "0 to 1.5 eV": 0.38}, "shares_at_the_fermi_level_percent": {"Ni 3d": 75, "Ga 4p": 16, "Ga 4s": 3, "the rest": 7}, "states_at_the_fermi_level_per_eV_per_atom_of_its_element": {"Ni 3d": 0.52, "Ga 4s": 0.037, "Ga 4p": 0.22}}, "ground_state": {"method": "r²SCAN", "program": "our DFT code", "energy_above_hull_meV_per_atom": 26, "magnetic_order": "none"}, "notes_on_the_results": {"notes": ["Within 1.5 eV of the Fermi level the density of states, per eV and atom and averaged over about 0.1 eV, is highest (3.36) at −0.80 eV. It stays above half of that from −1.03 to −0.63 eV. Within 1.5 eV of the Fermi level it is lowest (0.24) at the upper end of that range.", "The remaining notes are on the crystal's structure and ground state.", "The crystal lies 26 meV per atom above another structure of this formula, one built by analogy with a form of Pt₂Ga, in space group Pmma."]}, "run_times": {"this_property": ["Our DFT code, r²SCAN single point with density of states (6 atoms, 700 k-points, 4,693-point k-mesh for the density of states): 46 s on 4 vCPUs (Intel Xeon)."]}}